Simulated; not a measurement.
{"formula": "Zr3SnO8", "space_group": "I-42m", "property": "relaxed structure and formation energy", "method": {"name": "r²SCAN", "program": "dft", "known_error": "On oxides and halides in our tests, it missed measured formation enthalpies by 0.07 eV per atom and volumes by 1% on average. Its competing phases and elements may have used any of our builds. Put on one zero, their energies agreed within 0.13 meV per atom in nine of ten, but about one magnetic run in fifty ended in another state."}, "notes": ["A learned potential took the relaxation's first steps, and DFT finished it. No distortion of lower symmetry was looked for, except any that an order of spins or orbitals brings, so the crystal may be unstable against one.", "The values with spin–orbit coupling rest on a further run, with no atom moved. All the others leave it out.", "The hull is built from a list of measured and predicted phases of these elements, in the same method. Most of those were relaxed by a learned potential and then loosely by DFT, which in a few left the potential's cell as it was.", "In our tests the cohesive energies of 22 transition metals missed by 0.4 eV per atom on average, and a compound carries its elements' errors in proportion.", "A label such as Zr1 counts that element's sites, in the structure's order.", "The formation energy is relative to ω-Zr (lower in r²SCAN than its usual form), grey Sn and O₂ molecules.", "Our list of phases has no other structure of this formula, so none was compared.", "The gap in r²SCAN is typically 20 to 30% too narrow, by our tests."], "caution": "Some of these results are doubtful; see the notes after them.", "structure": {"cell": {"a": 5.094, "c": 10.541}, "sites": [["Zr", "2a", 0, 0, 0], ["Zr", "4d", 0, 0.5, 0.25], ["Sn", "2b", 0, 0, 0.5], ["O", "8i", 0.2197, 0.2197, 0.1557], ["O", "8i", 0.2358, 0.2358, 0.4041]], "relaxed_in": "r²SCAN", "before_relaxation": {"source": "a calculated one from the Alexandria database", "space_group": "I-42m", "cell": {"a": 5.153, "c": 10.69}, "sites": [["Zr", "2a", 0, 0, 0], ["Zr", "4d", 0, 0.5, 0.25], ["Sn", "2b", 0, 0, 0.5], ["O", "8i", 0.2183, 0.2183, 0.1561], ["O", "8i", 0.2358, 0.2358, 0.4041]]}}, "values": {"formation_energy_eV_per_atom": -3.22, "energy_above_hull_meV_per_atom": 54, "cohesive_energy_eV_per_atom": 6.81, "band_gap_eV": 4.46, "gap_is_direct": false, "least_direct_gap_eV": 4.54, "density_g_per_cm3": 6.32, "volume_Å3_per_atom": 11.4, "magnetic_order": "none", "formation_energy_with_spin_orbit_eV_per_atom": -3.218, "band_gap_with_spin_orbit_eV": 4.46, "least_direct_gap_with_spin_orbit_eV": 4.54, "dimensions_of_bonding": 3, "is_polar": false, "nearest_neighbours_Å": {"Sn–O": 1.98, "Zr–O": 2.07}, "neighbours": {"Zr1": "8 O (4 at 2.16 and 4 at 2.28 Å)", "Zr2": "8 O (4 at 2.07 and 4 at 2.43 Å)", "Sn": "8 O (4 at 1.98 and 4 at 2.60 Å) [SnO₄ tetrahedron, angles 105 to 118°]", "O1": "3 Zr (2 at 2.07 and 1 at 2.28 Å) and 1 Sn at 2.60 Å", "O2": "1 Sn at 1.98 Å and 3 Zr (1 at 2.16 and 2 at 2.43 Å)"}, "shortest_distances_of_other_pairs_Å": {"Zr–Zr": 3.6, "Zr–Sn": 3.6}, "lowest_mixture_of_other_formulas": [{"formula": "ZrO2", "space_group": "P2_1/c", "share_of_atoms": 0.75, "formation_energy_eV_per_atom": -3.742, "structure_is_from": "the Materials Project"}, {"formula": "SnO2", "space_group": "P4_2/mnm", "share_of_atoms": 0.25, "formation_energy_eV_per_atom": -1.869, "structure_is_from": "the Materials Project"}], "energy_above_that_mixture_meV_per_atom": 54}, "notes_on_the_results": {"notes": ["In a separate calculation of its elastic constants at 0 K, a strain lowered the structure's energy, so it came out mechanically unstable. These values are for it undistorted.", "Through its 8 O, each Zr shares edges with 8 Zr and 4 Sn. Through its 8 O, Sn shares edges with 12 Zr.", "The relaxed crystal is itself among the listed phases, one built by analogy with a form of Zr₃GeO₈.", "No moments survive from a start with parallel spins.", "The band gap is indirect, from the zone-boundary point k = (0, 0, 1) to Γ. The least direct gap lies at Γ. Here k is in the reciprocal axes of the conventional cell."]}, "run_times": {"relaxation_and_ground_state": ["The learned potential PET-MAD, first guess at the structure, which DFT may not use (12 atoms): 16 s on 4 vCPUs (Intel Xeon).", "r²SCAN single point, 3 runs (12 atoms): from 8 s (75 k-points) to 13 s (288 k-points) on 4 vCPUs (AMD EPYC), summing to 32 s.", "r²SCAN relaxation (12 atoms, 75 k-points, 5 steps): 10 s on 4 vCPUs (AMD EPYC).", "r²SCAN single point with band energies, 2 runs (12 atoms, 75 k-points): 7 s (bands at 6 k-points) and 14 s (bands at 55 k-points) on 4 vCPUs (AMD EPYC).", "r²SCAN+SOC single point with band energies (12 atoms, 75 k-points, bands at 7 k-points): 18 s on 4 vCPUs (AMD EPYC).", "Together these used 6.5 vCPU-minutes."]}}